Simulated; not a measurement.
{"formula": "Fe2CoPt2", "space_group": "C2/m", "property": "Bader charges", "method": {"name": "r²SCAN, with Bader's analysis of the density", "program": "our DFT code", "known_error": "In our tests on over 100 crystals, our DFT code's and VASP's mean charges of an element differed by 0.01 e in the median, and by about 0.3 e at most, in perchlorates, where our DFT code's match a calculation with all the electrons."}, "notes": ["A Bader charge is not an oxidation state: in a salt it's usually smaller, and in an alloy it also counts how the atoms share the space.", "Our own script averages the atoms' charges, and gives any maximum of the density on a bond between two like atoms of a non-metal or metalloid to those atoms.", "Electrons between the atoms, as in an electride, count as an atom's unless the density has a maximum there.", "The values leave out spin–orbit coupling.", "The remaining notes are on the crystal's structure and ground state.", "r²SCAN puts the magnetic metals Cr, Fe and Co too low in energy beside many of their compounds, so one that has been made can seem unstable, most of all where that element is among its competing phases.", "r²SCAN can give a metal moments that are too large, or that the real one lacks, and can choose the wrong order."], "structure": {"cell": {"a": 8.388, "b": 3.705, "c": 5.931, "beta": 133.3}, "sites": [["Fe", "4i", 0.4071, 0, 0.199], ["Co", "2a", 0, 0, 0], ["Pt", "4i", 0.2045, 0, 0.6151]], "relaxed_in": "r²SCAN", "starting_structure": "a calculated one from the Alexandria database"}, "values": {"mean_charges_e": {"Fe": 0.69, "Co": 0.3, "Pt": -0.84}, "mean_basin_volumes_Å3": {"Fe": 10.3, "Co": 11.0, "Pt": 17.7}}, "ground_state": {"method": "r²SCAN", "program": "our DFT code", "energy_above_hull_meV_per_atom": 72, "magnetic_order": "ferromagnetic"}, "run_times": {"this_property": ["Our DFT code, r²SCAN single point with Bader charges (5 atoms, 1,296 k-points, spin-polarised): 46 s on 16 vCPUs (AMD EPYC)."]}}